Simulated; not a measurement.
{"formula": "Ca8CuGa2", "space_group": "C2/m", "property": "optical response and colour of a metal", "method": {"name": "r²SCAN", "program": "dft", "known_error": "In our tests on 21 metals, its reflectance near 633 nm missed the measured one by 4 percentage points in the median, but by 19 to 28 in copper, TiN and AuAl₂, and in an earlier test by 38 in VN."}, "notes": ["The spectrum is that of independent particles, without local fields or spin–orbit coupling. The free electrons' damping isn't calculated, but taken as 0.1 eV. The transitions between bands are smeared by 0.1 eV, and their lifetimes, which would smooth peaks and dips, are left out.", "A reflectance is a flat surface's at normal incidence, and the colour is that of its mirror reflection in daylight. They and ε are means over polarisations. The film is free-standing and has that mean ε, and the sunlight is AM1.5G. The sphere is far smaller than the wavelength, and a value for a range is a mean over photon energy. The dip is the lowest clear local minimum from 390 to 750 nm, and its place is only rough.", "The lowest plasmon is taken as the first energy at which ε₁ rises through zero with an ε₂ under 2, or under 5 if that zero is sharp. The strongest peak of energy loss can lie far higher. Over 8 eV ε₁ often grazes zero, so the plasmon can be many eV wide, and another zero could have counted. Its energy hasn't been tested against measurement."], "values": {"unscreened_plasma_energy_of_free_electrons_eV": 1.85, "least_unscreened_plasma_energy_over_polarisations_eV": 1.54, "polarisation_of_plasmon_and_onset": "in the direction in which the crystal conducts best", "lowest_plasmon_eV": 10.28, "interband_onset_eV": null, "reflectance_percent": {"450 nm": 55, "550 nm": 53, "633 nm": 55, "650 nm": 56}, "permittivity_at_633_nm": {"ε1": -5.1, "ε2": 12}, "dip_in_reflectance": {"wavelength_nm": 570, "reflectance_percent": 52}, "interband_ε2": {"0.5 eV": 53, "0.75 eV": 47, "1 eV": 30, "1.25 eV": 23, "1.5 eV": 20, "2 eV": 11, "3 eV": 5.4, "5 eV": 3.3}, "plasmonic_quality_−ε1/ε2_at_633_nm": 0.44, "colour_CIELAB": {"L*": 78, "a*": 0, "b*": -1, "C*": 1}, "sunlight_absorbed_by_an_opaque_piece_percent": 42, "daylight_through_a_10_nm_film_percent": 37, "width_of_hyperbolic_range_eV": 0.0, "absorption_of_a_small_sphere_in_water_um2_per_um3": {"400 to 700 nm": 32, "700 to 1350 nm": 6.9}, "mean_interband_ε2_from_800_to_2500_nm": 33}, "structure": {"cell": {"a": 18.745, "b": 5.201, "c": 7.254, "beta": 108.02}, "sites": [["Ca", "4i", 0.0963, 0, 0.4429], ["Ca", "4i", 0.1652, 0, 0.9604], ["Ca", "4i", 0.2936, 0, 0.6893], ["Ca", "4i", 0.4688, 0, 0.2057], ["Cu", "2a", 0, 0, 0], ["Ga", "4i", 0.3171, 0, 0.2925]], "relaxed_in": "r²SCAN", "starting_structure": "a calculated one from the Alexandria database"}, "ground_state": {"method": "r²SCAN", "program": "dft", "energy_above_hull_meV_per_atom": 42, "magnetic_order": "none"}, "notes_on_the_results": {"notes": ["The free electrons' plasma energy is 1.85 eV (2.0 along b, 1.9 at 23° from c and 1.5 at 41° from a). The plasmon is given for light polarised in the direction in which the crystal conducts best. That polarisation's ε₁ first rises through zero at 0.48 eV, but with an ε₂ of 48 that is too damped to count as a plasmon. The lowest zero that is sharp, or has little loss, is the plasmon at 10.28 eV.", "For light polarised in the direction in which the crystal conducts best, the ε₂ of the transitions between bands is already over 1 at 0.3 eV, the lowest energy that is looked at, so no onset is given. A clear window, in which it stays under 1 just above the plasmon, is looked for only where the plasmon lies under 5 eV.", "At 633 nm, by axis, ε is −8.1 + 12i at 34° from a, −5.4 + 14i at 16° from c and −1.8 + 9.1i along b. Depending on the polarisation, the reflectance runs from 45 to 62%, a contrast of 16 points by the unrounded values.", "The absorption of a small sphere of it in water has no strong, clear peak between 0.5 and 5 eV, but rises to 92 μm² per μm³ by 5 eV. The sphere's plasmon needs ε₁ near −3.5 and a small ε₂.", "From 4.75 eV to 5.33 eV, ε₁ is negative for one polarisation and positive for another, and that is the widest of several such stretches. But to count as hyperbolic it has to be larger in size than ε₂ in both, and no such range is 0.05 eV wide. Within that stretch it comes nearest at 4.88 eV, where ε is −1.0 + 3.1i at 51° from a and 0.35 + 3.1i at 33° from c."]}, "run_times": {"this_property": ["r²SCAN single point with independent-particle optics (11 atoms, 200 k-points, 100-point k-mesh for the optics, 194 bands, k·p interpolation between the k-points): 50 s on 16 vCPUs (AMD EPYC)."]}}